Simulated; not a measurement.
{"formula": "NaAg2YBr6", "space_group": "R3", "property": "spin–orbit splittings at the band edges", "method": {"name": "r²SCAN with spin–orbit coupling", "program": "dft", "known_error": "In our tests on 11 semiconductors with no atom heavier than tellurium, r²SCAN's split-off energies were typically 5% under the measured ones (in Carrier and Wei, arXiv:cond-mat/0403409), while its gaps are usually too narrow, and its spin splittings have had only one test against measurement (Sakano et al., arXiv:1205.3005)."}, "notes": ["The bands, and so the gap, were made self-consistent with spin–orbit coupling, with no atom moved.", "Coordinates of k are in the reciprocal axes of the conventional cell.", "The remaining notes are on the crystal's structure and ground state.", "r²SCAN+rVV10 puts Cu's and Ag's filled d levels too high, so such a compound's gap is typically 1 to 2 eV too narrow, and can close."], "values": {"r²SCAN_gap_without_the_coupling_eV": 2.87, "r²SCAN_gap_with_the_coupling_eV": 2.85, "valence_top_at": "near k = (0.01, 0.38, 0.72)", "conduction_bottom_at": "Γ", "valence_spin_splitting_meV": 9, "valence_spin_splitting_coefficient_α_eV_Å": 0.06, "conduction_spin_splitting_meV": 0, "conduction_spin_splitting_coefficient_α_eV_Å": "under 0.05"}, "structure": {"cell": {"a": 7.094, "c": 19.67}, "sites": [["Na", "3a", 0, 0, 0], ["Ag", "3a", 0, 0, 0.1856], ["Ag", "3a", 0, 0, 0.6908], ["Y", "3a", 0, 0, 0.5048], ["Br", "9b", 0.0025, 0.346, 0.7604], ["Br", "9b", 0.0239, 0.673, 0.2588]], "relaxed_in": "r²SCAN+rVV10", "starting_structure": "a calculated one from the Alexandria database"}, "ground_state": {"method": "r²SCAN+rVV10", "program": "dft", "energy_above_hull_meV_per_atom": 18, "magnetic_order": "none"}, "notes_on_the_results": {"notes": ["Without the coupling, neither edge is a threefold level that lies clear of the other bands, so no split-off energy is given.", "Spins at the valence edge: the band's two branches lie 9.4 meV apart. The edge lies 0.154 Å⁻¹ from the zone-boundary point k = (0, 0.5, 1), where time reversal makes them meet, and 2.5 meV higher than the band there. Near that point they part by 2αk, with a linear coefficient α of 0.06 eV Å roughly along [3 1 0], under 0.05 roughly along [1 3 0], and next to nothing at right angles to both. The spins mix Rashba's pattern with a radial one. Their component along any one axis makes up at most 63% of their squared length, with each direction of k weighted by its splitting squared. The points that are equivalent to it, or nearly, have other axes, and over them all the share is 44%. Rashba's pattern makes up 28% of the spins' squared length, with the same weights.", "Spins at the conduction edge: the band's two branches lie within 1 meV of each other. Near Γ they have no splitting that is linear in k, or one with a coefficient under 0.05 eV Å. The fit gives about 0.007, which is too small to be resolved here."]}, "run_times": {"this_property": ["r²SCAN single point, 2 runs (10 atoms): 10 s (50 k-points) and 22 s (162 k-points) on 4 vCPUs (Intel Xeon).", "r²SCAN single point with band energies, 2 runs (10 atoms, 50 k-points): 15 s (bands at 10 k-points) and 22 s (bands at 41 k-points) on 4 vCPUs (Intel Xeon).", "r²SCAN+SOC single point with band energies (10 atoms, 50 k-points, with a search for the band edges over many further k-points): 33 s on 16 vCPUs (Intel Xeon).", "Together these used 13 vCPU-minutes."]}}